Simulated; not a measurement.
{"formula": "Pu5Pt3", "space_group": "P6_3/mcm", "property": "Bader charges", "method": {"name": "r²SCAN, with Bader's analysis of the density", "program": "our DFT code", "known_error": "In our tests on over 100 crystals, our DFT code's and VASP's mean charges of an element differed by 0.01 e in the median, and by about 0.3 e at most, in perchlorates, where our DFT code's match a calculation with all the electrons."}, "notes": ["Sites are numbered by element in the order of the structure's list, and are given only where an element's atoms differ by 0.05 e or more.", "A Bader charge is not an oxidation state: in a salt it's usually smaller, and in an alloy it also counts how the atoms share the space.", "Our own script averages the atoms' charges, and gives any maximum of the density on a bond between two like atoms of a non-metal or metalloid to those atoms.", "Electrons between the atoms, as in an electride, count as an atom's unless the density has a maximum there.", "The values leave out spin–orbit coupling.", "The remaining notes are on the crystal's structure and ground state.", "One compound that might be among its lowest competing phases, Pu₃₁Pt₂₀ (space group I4/mcm, with 102 atoms in its primitive cell), went uncalculated, so the energy above the hull may be too low.", "A partly filled 5f shell has several states in r²SCAN, and a calculation can end in one that is up to 0.1 eV per atom above the lowest, with another gap and another ranking of the magnetic orders. In our tests, r²SCAN's volumes for metals with moments on plutonium ran from 6% too small to 10% too large.", "The ground state's moments on plutonium are the spins alone, without the orbital moments that spin–orbit coupling brings. The real moments on plutonium, and their order, may be quite different, and in many such metals they vanish.", "DFT can miss strong correlation in the 5f bands of plutonium, so the real states at the Fermi level may be quite different.", "r²SCAN can give a metal moments that are too large, or that the real one lacks, and can choose the wrong order."], "caution": "The crystal's structure or ground state is in some doubt; see the notes after the results.", "values": {"mean_charges_e": {"Pu": 1.04, "Pt": -1.73}, "charges_of_unlike_sites_e": {"Pu1": 0.98, "Pu2": 1.07}, "mean_basin_volumes_Å3": {"Pu": 22.7, "Pt": 26.8}}, "structure": {"cell": {"a": 8.629, "c": 6.014}, "sites": [["Pu", "4d", "1/3", "2/3", 0], ["Pu", "6g", 0.2507, 0, 0.25], ["Pt", "6g", 0.6202, 0, 0.25]], "relaxed_in": "r²SCAN", "starting_structure": "a measured one from the Crystallography Open Database"}, "ground_state": {"method": "r²SCAN", "program": "our DFT code", "energy_above_hull_meV_per_atom": 6, "magnetic_order": "antiferromagnetic"}, "notes_on_the_results": {"notes": ["The remaining notes are on the crystal's structure and ground state.", "In its magnetic order, a distortion shifts atoms by up to 0.01 Å, which is averaged out in the structure that is given.", "Spin–orbit coupling takes the ground state's density of states at the Fermi level from 0.86 to 1.45 per eV per atom. So large a change may come from a sharp peak, and is then unreliable."]}, "run_times": {"this_property": ["Our DFT code, r²SCAN single point with Bader charges (16 atoms, 288 k-points, spin-polarised): 7.2 min on 16 vCPUs (AMD EPYC)."]}}